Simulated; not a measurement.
{"formula": "Ag2SbSeS2", "space_group": "Cmc2_1", "property": "electric field gradients and quadrupole couplings", "method": {"name": "r²SCAN+rVV10", "program": "dft", "known_error": "In our tests on 74 crystals, 83 quadrupole couplings of various elements lay typically 10% from the measured ones, and within 25% four times in five, though small ones can be far off."}, "notes": ["The gradients are for atoms at rest. Vzz is the tensor's principal value of largest size. A coupling is the size of eQVzz/h, for the isotope's tabulated quadrupole moment Q (Stone, IAEA, INDC(NDS)-0833, 2021).", "Spin–orbit coupling is left out, which can move the gradients at and beside Sb. In our tests it moved some heavy elements' by next to nothing, and Bi's in Bi₂Se₃ by over half."], "caution": "Some of these results are doubtful; see the notes after them.", "values": {"sites": {"Ag": {"Vzz_1e21_V_per_m2": -5.41, "asymmetry": 0.68}, "Sb": {"Vzz_1e21_V_per_m2": -4.32, "asymmetry": 0.43, "Vzz_axis": "at 56° to its shortest bond (to S)", "isotope": "121Sb", "quadrupole_coupling_size_MHz": 56.7, "highest_NQR_line_MHz": 16.4}, "Se": {"Vzz_1e21_V_per_m2": 34.0, "asymmetry": 0.37}, "S": {"Vzz_1e21_V_per_m2": 13.0, "asymmetry": 0.43, "isotope": "33S", "quadrupole_coupling_size_MHz": 21.8, "highest_NQR_line_MHz": 11.2}}}, "structure": {"cell": {"a": 11.975, "b": 6.86, "c": 7.395}, "sites": [["Ag", "8b", 0.182, 0.2028, 0], ["Sb", "4a", 0, 0.2875, 0.4593], ["Se", "4a", 0, 0.3625, 0.85], ["S", "8b", 0.1624, 0.1339, 0.3295]], "relaxed_in": "r²SCAN+rVV10", "starting_structure": "a calculated one from the Alexandria database"}, "ground_state": {"method": "r²SCAN+rVV10", "program": "dft", "energy_above_hull_meV_per_atom": 119, "magnetic_order": "none"}, "notes_on_the_results": {"notes": ["By Löwdin's projections, Sb's p orbital along the axis of Vzz holds 0.90 electrons, and the two across it 0.81 each on average. These counts move charge from anions to cations, so they compare only between sites with like neighbours, and to about 0.03 electron. In our tests an imbalance of under 0.2 electron followed the gradient poorly.", "At Ag, Se and S, a coarser mesh of k-points may change the gradient by up to a quarter, or by 0.04 × 10²¹ V/m² where it is small."]}, "run_times": {"this_property": ["r²SCAN+rVV10 single point with electric field gradients, 2 runs (12 atoms): 20 s (300 k-points) and 33 s (672 k-points) on 16 vCPUs (AMD EPYC).", "r²SCAN+rVV10 single point (12 atoms, 300 k-points): 27 s on 16 vCPUs (AMD EPYC).", "Together these used 21 vCPU-minutes."]}}